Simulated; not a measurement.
{"formula": "Sr2BiScO6", "space_group": "R-3", "property": "infrared spectrum", "method": {"name": "r²SCAN, from the harmonic vibrations at Γ and the Born charges", "program": "dft", "known_error": "In our tests of r²SCAN on 200 measured infrared and Raman lines of 41 crystals, half of the frequencies were within 1.6% and nine in ten within 7%, soft ones worst, but no intensity was compared with a measurement."}, "notes": ["By symmetry, the optical modes are 4Ag + 4Eg, seen in Raman spectra alone; and 5Au + 5Eu, seen in infrared spectra alone.", "Only a few kinds of bond are examined in naming a mode's motion, so it may also stretch others.", "An imaginary frequency means that in r²SCAN the crystal would distort along that vibration.", "The lines are at their harmonic, transverse frequencies, and a negative one is imaginary. Stability away from Γ wasn't calculated. Intensities are areas, averaged over directions and for a mole of the formula as it's written. A relative one has the largest as 100, and is null where symmetry forbids the line. Brackets give the direction of the field that is absorbed. Only the main shares of the kinetic energy are given.", "The values leave out spin–orbit coupling.", "The remaining notes are on the crystal's structure and ground state.", "The gap in r²SCAN is typically 20 to 30% too narrow, by our tests."], "caution": "Some of these results are doubtful; see the notes after them.", "structure": {"cell": {"a": 5.833, "c": 14.091}, "sites": [["Sr", "6c", 0, 0, 0.2496], ["Bi", "3a", 0, 0, 0], ["Sc", "3b", 0, 0, 0.5], ["O", "18f", -0.0012, 0.4322, 0.2496]], "relaxed_in": "r²SCAN", "starting_structure": "a calculated one from the Alexandria database"}, "values": {"infrared_active_lines": 10, "strongest_line_cm-1": null, "as_calculated_for_the_unstable_structure": {"strongest_line_cm-1": 271, "its_intensity_km_per_mol": 2311, "total_intensity_km_per_mol": 9300, "highest_polar_longitudinal_frequency_cm-1": 695, "lines": [{"frequency_cm-1": -33, "symmetry": "Eg", "relative_intensity": null, "raman_active": true, "kinetic_energy": "O 82%, Sr 18%"}, {"frequency_cm-1": 68, "symmetry": "Au (∥ c)", "relative_intensity": 26, "raman_active": false, "kinetic_energy": "Sr 59%, O 30%"}, {"frequency_cm-1": 89, "symmetry": "Ag", "relative_intensity": null, "raman_active": true, "kinetic_energy": "Sr 97%"}, {"frequency_cm-1": 128, "symmetry": "Eu (⊥ c)", "relative_intensity": 22, "raman_active": false, "kinetic_energy": "Sr 46%, O 39%"}, {"frequency_cm-1": 165, "symmetry": "Eg", "relative_intensity": null, "raman_active": true, "kinetic_energy": "Sr 82%, O 18%"}, {"frequency_cm-1": 197, "symmetry": "Eu (⊥ c)", "relative_intensity": 11, "raman_active": false, "kinetic_energy": "O 59%, Bi 21%, Sr 17%"}, {"frequency_cm-1": 224, "symmetry": "Au (∥ c)", "relative_intensity": 38, "raman_active": false, "kinetic_energy": "O 56%, Bi 34%"}, {"frequency_cm-1": 242, "symmetry": "Ag", "relative_intensity": null, "raman_active": true, "kinetic_energy": "O 100%"}, {"frequency_cm-1": 271, "symmetry": "Eu (⊥ c)", "relative_intensity": 100, "raman_active": false, "kinetic_energy": "O 60%, Sc 29%"}, {"frequency_cm-1": 303, "symmetry": "Au (∥ c)", "relative_intensity": 6, "raman_active": false, "kinetic_energy": "Sc 67%, O 23%"}, {"frequency_cm-1": 322, "symmetry": "Eu (⊥ c)", "relative_intensity": 47, "raman_active": false, "kinetic_energy": "Sc 58%, O 27%, Bi 15%"}, {"frequency_cm-1": 322, "symmetry": "Au (∥ c)", "relative_intensity": 3, "raman_active": false, "kinetic_energy": "O 77%, Sc 19%"}, {"frequency_cm-1": 336, "symmetry": "Ag", "relative_intensity": null, "raman_active": true, "kinetic_energy": "O 97%"}, {"frequency_cm-1": 384, "symmetry": "Eg", "relative_intensity": null, "raman_active": true, "kinetic_energy": "O 100%"}, {"frequency_cm-1": 521, "symmetry": "Eg", "relative_intensity": null, "raman_active": true, "kinetic_energy": "O 100%", "motion": "stretches Bi–O and Sc–O"}, {"frequency_cm-1": 549, "symmetry": "Au (∥ c)", "relative_intensity": 56, "raman_active": false, "kinetic_energy": "O 96%", "motion": "stretches Bi–O and Sc–O"}, {"frequency_cm-1": 575, "symmetry": "Eu (⊥ c)", "relative_intensity": 93, "raman_active": false, "kinetic_energy": "O 96%", "motion": "stretches Bi–O and Sc–O"}, {"frequency_cm-1": 714, "symmetry": "Ag", "relative_intensity": null, "raman_active": true, "kinetic_energy": "O 100%", "motion": "stretches Bi–O and Sc–O"}]}}, "ground_state": {"method": "r²SCAN", "program": "dft", "energy_above_hull_meV_per_atom": 8, "magnetic_order": "none"}, "notes_on_the_results": {"notes": ["The second strongest line, at 575 cm⁻¹, is 93% as strong as the strongest, so a small error could make them change places. No line or strength counts as a value, since the structure is unstable.", "The Born charges, as means over directions and each element's atoms, are 2.48 for Sr, 4.93 for Bi, 4.60 for Sc and −2.42 for O. A line's dipole needn't follow from the mean Born charges, since their principal values run from −3.57 to −1.75 for O.", "The remaining notes are on the crystal's structure and ground state.", "The crystal lies 8 meV per atom above another structure of this formula, one from Alexandria in space group P2_1/c."]}, "run_times": {"this_property": ["r²SCAN DFPT Γ-point phonons, permittivity and Born charges with their ground state (10 atoms, 5×5×5 k-mesh, further k-points of its own for the field's response): 15 s on 16 vCPUs (AMD EPYC)."]}}